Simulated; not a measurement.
{"formula": "Rb3NiO2", "space_group": "P4_12_12", "property": "magnetic ordering temperature, exchange couplings and magnons", "method": {"name": "r²SCAN fit to collinear orders' energies, with a classical Monte Carlo", "program": "The DFT code and UppASD 6.0.2", "known_error": "On insulators in our tests, it came within a quarter of the measured ordering temperature for 8 of 17, and was mostly too high."}, "notes": ["These values belong to the calculated collinear order, which may well not be the real one, and another order would have others.", "The couplings are from the energies of collinear orders, with the relaxed crystal held. 12 runs were made, in cells of up to 48 atoms. The k-meshes have 18 to 32 points.", "The model leaves out anisotropy, which can hold a collinear order against a small gain.", "The Curie–Weiss temperature is much rougher than an ordering temperature, and can have the wrong sign where couplings compete.", "A coupling's neighbours are the number of such pairs that an atom of its first site has, on average.", "With the same couplings, quantum spins S would have mean-field and Curie–Weiss temperatures (S + 1)/S times as large as these classical ones.", "For Cr, Mn, Fe and Ni, r²SCAN's couplings are about 1.2 to 2.2 times too strong (judging by Alaei et al., arXiv:2504.15764). Classical spins order too low, which partly hides that in the temperature.", "The remaining notes are on the crystal's structure and ground state.", "r²SCAN can choose the wrong magnetic order, or give one to a crystal that really has none."], "caution": "Some of these results are doubtful; see the notes after them.", "structure": {"cell": {"a": 6.282, "c": 14.517}, "sites": [["Rb", "4a", 0.0361, 0.0361, 0], ["Rb", "8b", 0.0164, 0.4834, 0.6249], ["Ni", "4a", 0.5027, 0.5027, 0], ["O", "8b", 0.1928, 0.2015, 0.2412]], "relaxed_in": "r²SCAN", "starting_structure": "a calculated one from the Materials Project"}, "values": {"curie_temperature_K": null, "mean_field_temperature_K": null, "curie_weiss_temperature_K": 0.43, "model_keeps_the_order": false, "magnon_bandwidth_meV": null, "mean_spins_with_what_they_induce_μB": {"Ni": 1.0}, "chief_couplings": [{"pair": "Ni–Ni", "distance_Å": 5.72, "neighbours": 4, "J_meV": 0.01}, {"pair": "Ni–Ni", "distance_Å": 5.75, "neighbours": 4, "J_meV": 0.13}, {"pair": "Ni–Ni", "distance_Å": 6.28, "neighbours": 4, "J_meV": -0.07}, {"pair": "Ni–Ni", "distance_Å": 7.26, "neighbours": 2, "J_meV": -0.03}, {"pair": "Ni–Ni", "distance_Å": 8.88, "neighbours": 2, "J_meV": -0.06}]}, "ground_state": {"method": "r²SCAN", "program": "dft", "energy_above_hull_meV_per_atom": 0, "magnetic_order": "ferromagnetic", "kind_of_order_is_decided_in_this_method": false}, "notes_on_the_results": {"notes": ["They are fitted to E = −Σ J e·e over pairs of unit vectors, so a positive J favours parallel spins. There are 5 couplings, out to 8.9 Å, which take in those of longer bonds. The fit has no separate term for one bond within that reach, at 8.88 Å, so its coupling is either missing or taken in by others. The fit misses the energies by 0.00 meV per spin, where those energies span 0.68 meV per spin. One of the orders lies 0.13 meV per spin below the calculated order.", "All of one atom's couplings add up to: Ni +0.11 meV.", "Cooled in UppASD, the model ends in a spiral with a period of about 15 Å, 0.14 meV per spin below this order. That gain is 72.3% of the cooled state's energy. In that state the Ni–Ni pairs at 6.28 Å that are parallel in this order have a mean cosine of +0.05, and the Ni–Ni pairs at 8.88 Å that are parallel in this order have a mean cosine of −0.90.", "In a classical Monte Carlo (UppASD) the cooled state orders at 0.53 K, against 1.5 K in mean field. Since that state isn't the collinear order that was calculated, neither of its temperatures is given as a value.", "The remaining notes are on the crystal's structure and ground state.", "The magnetic order is undecided, since the lowest states are too close to rank with confidence.", "The gap depends on the order: in r²SCAN and on the same k-points, another state, with opposed spins and no net moment, has a gap that is 0.12 eV wider.", "Without a U, the gap in r²SCAN of a compound with moments on an open d shell can be several times too narrow."]}, "run_times": {"this_property": ["r²SCAN single point, 11 runs (spin-polarised): from 21 s (24 atoms, 32 k-points) to 81 s (48 atoms, 18 k-points) on 16 vCPUs, summing to 7.5 min.", "r²SCAN single point (24 atoms, 32 k-points, spin-polarised): 48 s on 4 vCPUs (AMD EPYC).", "UppASD, classical Heisenberg Monte Carlo temperature scan with the model's ground state (4 spins and 32 couplings per cell, supercells of some thousands of spins): 23 s on 16 vCPUs (AMD EPYC).", "Together these used 2.2 vCPU-hours."]}}